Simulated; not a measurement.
{"formula": "Mg2SnSiAs4", "space_group": "I-4", "property": "point defect", "of": {"defect": "C on As's site"}, "method": {"name": "HSE06 supercell at one k-point, with the atoms held where r²SCAN+rVV10 left them after a search in PBEsol, and corrected for its size", "program": "VASP 6.6.1, with our DFT code for the band gap and the permittivities, and pydefect 0.10.1 for the correction", "known_error": "Only two deep acceptors' levels were checked, which were 0.06 and 0.13 eV deeper than measured; it binds localised holes less deeply than our study in r²SCAN, by up to 2 eV in the widest gaps."}, "notes": ["Charges from +1 to −1 were calculated, in a supercell of 48 atoms whose images lie 11.0 Å apart. There, at one mean-value k-point, away from Γ, VASP relaxed ten defect structures with PBEsol, and then, with r²SCAN+rVV10, the best at each charge that the defect held. A relaxation stops, often at its first step in the second functional, once it is predicted to gain under 4 meV more in the first or 8 meV in the second, and that gain is counted. One that runs out of steps may have up to 50 meV left. The size correction (after Kumagai and Oba) uses a static permittivity of 11.3 to 11.8 by axis.", "Only the nearest neighbours are listed, so longer bonds may be left out.", "The remaining notes are on the crystal's structure and ground state.", "The gap in r²SCAN+rVV10 is typically 20 to 30% too narrow, by our tests."], "caution": "Some of these results are doubtful; see the notes after them.", "values": {"host_band_gap_eV": 1.89, "stable_charges": [0, -1], "further_charges_may_be_stable": true, "transition_levels": [{"charges": "0/-1", "above_valence_band_eV": null, "below_conduction_band_eV": null}]}, "structure": {"cell": {"a": 5.979, "c": 11.294}, "sites": [["Mg", "2a", 0, 0, 0], ["Mg", "2c", 0, 0.5, 0.25], ["Sn", "2b", 0, 0, 0.5], ["Si", "2d", 0, 0.5, 0.75], ["As", "8g", 0.2297, 0.268, 0.8665]], "relaxed_in": "r²SCAN+rVV10", "starting_structure": "a calculated one from the Open Quantum Materials Database"}, "ground_state": {"method": "r²SCAN+rVV10", "program": "our DFT code", "energy_above_hull_meV_per_atom": 3, "magnetic_order": "none"}, "notes_on_the_results": {"notes": ["VASP then ran HSE06 on two of the defect's structures and on the perfect cell, with the atoms held. Those are the states that were stable in r²SCAN or might become so, and the hybrid hasn't tested any other charge. The valence-band top is the perfect cell's highest level, moved by r²SCAN's step from its k-point to the true top, and the gap of 1.9 eV is HSE06's by our DFT code. These values leave out spin–orbit coupling, which narrows the ground state's gap by 0.06 eV.", "A carrier is widely spread in the hybrid. In so small a cell its exchange with itself and the size correction then make its level too deep, so that isn't settled. In our tests such acceptors came out 0.15 to 0.35 eV deeper than measured.", "As the Fermi level rises through the gap, the defect's charge goes from 0 to −1. (0/−1) isn't settled, and came out 0.13 eV above the valence-band top and 1.76 eV below the conduction-band bottom. No positive state was found to be stable in the gap (but no starting structure put a second hole into the first one's distortion).", "Counting from the valence-band top, the study from r²SCAN+rVV10's energies, in the same gap, has (0/−1) at 0.18 eV. That study's energy at a charge of 0 isn't plain r²SCAN's, whose self-interaction tends to spread a carrier. The trapped hole's energy is taken from its orbital, as calculated in the same structure without that carrier.", "At a charge of −1, it has 1 Si at 1.83 Å, 2 Mg at 2.19 to 2.22 Å and 1 Sn at 2.19 Å, where As had 1 Si at 2.35 Å, 2 Mg at 2.59 to 2.63 Å and 1 Sn at 2.61 Å. At a charge of 0, with one unpaired electron and 51% of the atoms' spin on two As, it has 1 Si at 1.81 Å, 1 Sn at 2.19 Å and 2 Mg at 2.20 to 2.22 Å, where As had 1 Si at 2.35 Å, 2 Mg at 2.59 to 2.63 Å and 1 Sn at 2.61 Å.", "At a charge of 0 a carrier has a wide orbital, which in so small a cell gains up to 0.11 eV too much by exchange with itself, so it may be bound that much less."]}, "run_times": {"this_property": ["Our DFT code, r²SCAN single point, 2 runs (8 atoms): 8 s (4×4×4 k-mesh) and 13 s (200 k-points) on 4 vCPUs (AMD EPYC).", "Our DFT code, r²SCAN single point with band energies, 2 runs (8 atoms, 4×4×4 k-mesh): 10 s (bands at 18 k-points) and 19 s (bands at 62 k-points) on 4 vCPUs (AMD EPYC).", "Our DFT code, HSE06 single point with band energies (8 atoms, 4×4×4 k-mesh, bands at 3 k-points): 59 s on 16 vCPUs (AMD EPYC).", "Our DFT code, r²SCAN single point with band energies (8 atoms, 5×5×5 k-mesh, bands at 4 k-points): 9 s on 4 vCPUs (AMD EPYC).", "Our DFT code, r²SCAN DFPT Γ-point phonons, permittivity and Born charges with their ground state (8 atoms, 75 k-points, 7×7×7 k-mesh for the density and further k-points of its own for the field's response): 69 s on 16 vCPUs (AMD EPYC).", "pydefect, finite-size charge corrections, 13 runs: 2 to 3 s each on 4 vCPUs (AMD EPYC), summing to 31 s.", "Its runs, timed or not, include those on the perfect crystal, and the semilocal search for the defect's structures."]}}